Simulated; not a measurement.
{"formula": "Sc7Cu2Te2", "space_group": "Imm2", "property": "relaxed structure and formation energy", "method": {"name": "r²SCAN", "program": "dft", "known_error": "On alloys and other crystals with few anions or none in our tests, it missed measured formation enthalpies by 0.05 eV per atom and volumes by 1.5% on average. Its competing phases and elements may have used any of our builds. Put on one zero, their energies agreed within 0.13 meV per atom in nine of ten, but about one magnetic run in fifty ended in another state."}, "notes": ["A learned potential took the relaxation's first steps, and DFT finished it. No distortion of lower symmetry was looked for, except any that an order of spins or orbitals brings, so the crystal may be unstable against one.", "The values with spin–orbit coupling rest on a further run, with no atom moved and the spins started along c. All the others leave it out.", "The hull is built from a list of measured and predicted phases of these elements, in the same method. Most of those were relaxed by a learned potential and then loosely by DFT, which in a few left the potential's cell as it was.", "In our tests the cohesive energies of 22 transition metals missed by 0.4 eV per atom on average, and a compound carries its elements' errors in proportion.", "The states at the Fermi level are averaged over about 0.1 eV.", "A label such as Sc1 counts that element's sites, in the structure's order.", "The formation energy is relative to hcp Sc (ferromagnetic in r²SCAN, unlike the real metal; the moments lower that metal by about 40 meV per Sc atom), fcc Cu and trigonal Te.", "Our list of phases has no other structure of this formula, so none was compared."], "caution": "Some of these results are doubtful; see the notes after them.", "values": {"formation_energy_eV_per_atom": -0.593, "energy_above_hull_meV_per_atom": 18, "cohesive_energy_eV_per_atom": 4.28, "band_gap_eV": 0.0, "states_at_fermi_level_per_eV_per_atom": 0.76, "unenhanced_sommerfeld_coefficient_mJ_per_K2_per_mol_of_atoms": 1.79, "density_g_per_cm3": 4.76, "volume_Å3_per_atom": 22.1, "magnetic_order": "ferromagnetic", "kind_of_order_is_decided_in_this_method": false, "net_moment_μB_per_formula_unit": 1.95, "formation_energy_with_spin_orbit_eV_per_atom": -0.59, "band_gap_with_spin_orbit_eV": 0.0, "dimensions_of_bonding": 3, "is_polar": true, "nearest_neighbours_Å": {"Sc–Cu": 2.65, "Sc–Te": 2.94}, "neighbours": {"Sc1": "3 Te (2 at 3.02 and 1 at 3.04 Å), 2 Cu at 3.40 Å and 10 Sc (4 at 3.44, 4 at 3.52 and 2 at 3.78 Å)", "Sc2": "2 Cu at 2.69 Å, 3 Te (1 at 2.94 and 2 at 2.99 Å) and 4 Sc (1 at 3.20, 2 at 3.34 and 1 at 3.45 Å)", "Sc3": "3 Cu (2 at 2.65 and 1 at 3.01 Å), 1 Te at 2.94 Å and 8 Sc at 3.20 to 3.44 Å", "Sc4": "3 Cu (2 at 2.73 and 1 at 3.47 Å), 2 Te at 2.95 Å and 6 Sc at 3.27 to 3.52 Å", "Cu": "9 Sc (7 at 2.65 to 3.01 and 2 at 3.40 to 3.47 Å)", "Te1": "7 Sc (2 at 2.94, 4 at 2.95 and 1 at 3.04 Å)", "Te2": "8 Sc (2 at 2.94, 4 at 2.99 and 2 at 3.02 Å)"}, "shortest_distances_of_other_pairs_Å": {"Cu–Cu": 3.78}, "lowest_mixture_of_other_formulas": [{"formula": "Sc6CuTe2", "space_group": "P-62m", "share_of_atoms": 0.545, "formation_energy_eV_per_atom": -0.686, "structure_is_from": "OQMD"}, {"formula": "Sc5Cu2Te2", "space_group": "Pnma", "share_of_atoms": 0.273, "formation_energy_eV_per_atom": -0.734, "structure_is_by_analogy": true}, {"formula": "Sc2Cu", "space_group": "Pnma", "share_of_atoms": 0.182, "formation_energy_eV_per_atom": -0.205, "structure_is_by_analogy": true}], "energy_above_that_mixture_meV_per_atom": 18}, "structure": {"cell": {"a": 3.78, "b": 14.241, "c": 9.035}, "sites": [["Sc", "2a", 0, 0, 0], ["Sc", "4d", 0, 0.1314, 0.4133], ["Sc", "4d", 0, 0.3135, 0.6217], ["Sc", "4d", 0, 0.3546, 0.2652], ["Cu", "4d", 0, 0.2345, 0.9313], ["Te", "2a", 0, 0, 0.6639], ["Te", "2b", 0, 0.5, 0.7613]], "relaxed_in": "r²SCAN", "before_relaxation": {"source": "a calculated one, made by putting other elements into a structure from the Materials Project or the Crystallography Open Database and relaxing it with the learned potential PET-OMat", "space_group": "Imm2", "cell": {"a": 3.791, "b": 14.34, "c": 8.978}, "sites": [["Sc", "2a", 0, 0, 0], ["Sc", "4d", 0, 0.1318, 0.4138], ["Sc", "4d", 0, 0.3153, 0.6216], ["Sc", "4d", 0, 0.3534, 0.2607], ["Cu", "4d", 0, 0.2346, 0.9321], ["Te", "2a", 0, 0, 0.6637], ["Te", "2b", 0, 0.5, 0.7642]]}}, "notes_on_the_results": {"notes": ["Through its 1 to 3 Te, each Sc shares a face with 0 to 1 Sc, edges with 0 to 2 Sc, and corners with 7 to 16 Sc (Sc–Te–Sc 68 to 144°). That count leaves out Cu.", "The magnetic order is undecided, since the lowest states are too close to rank with confidence. DFT often gives a metal weak moments that the real one lacks, so this one's may not be real.", "Its states at the Fermi level have no value with spin–orbit coupling, since the ground state and the further runs with it and without it don't all have the same net moment, which may or may not be the coupling's doing."]}, "run_times": {"relaxation_and_ground_state": ["The learned potential PET-MAD, first guess at the structure, which DFT may not use (11 atoms): 20 s on 4 vCPUs (AMD EPYC).", "r²SCAN single point, 4 runs (11 atoms): from 29 s (216 k-points, light settings) to 2.6 min (540 k-points, spin-polarised) on 4 vCPUs, summing to 6.3 min.", "r²SCAN single point, 12 runs (spin-polarised): from 14 s (11 atoms, 216 k-points, light settings) to 5.0 min (22 atoms, 144 k-points, light settings) on 16 vCPUs (AMD EPYC), summing to 27 min.", "r²SCAN relaxation (11 atoms, 192 k-points, spin-polarised, 5 steps): 98 s on 4 vCPUs (AMD EPYC 9R45).", "r²SCAN relaxation, 2 runs (22 atoms, 80 k-points, spin-polarised, 5 steps): 2.8 to 5.0 min each on 16 vCPUs (AMD EPYC).", "r²SCAN single point with band energies (11 atoms, 540 k-points, bands at 166 k-points, spin-polarised): 4.3 min on 4 vCPUs (Intel Xeon Platinum 8488C).", "r²SCAN single point with density of states (11 atoms, 96 k-points, 768-point k-mesh for the density of states, spin-polarised): 4.8 min on 4 vCPUs (Intel Xeon).", "r²SCAN+SOC single point with density of states (11 atoms, 96 k-points, 768-point k-mesh for the density of states): 8 s on one H100 GPU.", "Together these used 11 vCPU-hours and 8 s of an H100."]}}